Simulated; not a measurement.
{"formula": "La2AgAuSi2", "space_group": "P-6m2", "property": "relaxed structure and formation energy", "method": {"name": "r²SCAN", "program": "our DFT code", "known_error": "On alloys and other crystals with few anions or none in our tests, it missed measured formation enthalpies by 0.05 eV per atom and volumes by 1.5% on average. Its competing phases and elements may have used one too. Put on one zero, their energies agreed within 0.13 meV per atom in nine of ten, but about one magnetic run in fifty ended in another state."}, "notes": ["The values with spin–orbit coupling rest on a further run, with no atom moved. All the others leave it out. In our tests on six compounds, our DFT code and VASP differed by 0.01 eV per atom on average in the coupling's effect on the formation energy.", "The hull is built from a list of measured and predicted phases of these elements, in the same method. Most of those were relaxed by a learned potential and then loosely by DFT, which in a few left the potential's cell as it was.", "In our tests the cohesive energies of 22 transition metals missed by 0.4 eV per atom on average, and a compound carries its elements' errors in proportion.", "The states at the Fermi level are averaged over about 0.1 eV.", "A label such as Si1 counts that element's sites, in the structure's order.", "The formation energy is relative to double hcp La, fcc Ag, fcc Au and diamond Si.", "Our list of phases has no other structure of this formula, so none was compared."], "values": {"formation_energy_eV_per_atom": -0.777, "energy_above_hull_meV_per_atom": 4, "cohesive_energy_eV_per_atom": 4.69, "band_gap_eV": 0.0, "states_at_fermi_level_per_eV_per_atom": 0.29, "unenhanced_sommerfeld_coefficient_mJ_per_K2_per_mol_of_atoms": 0.69, "density_g_per_cm3": 7.51, "volume_Å3_per_atom": 23.54, "magnetic_order": "none", "formation_energy_with_spin_orbit_eV_per_atom": -0.792, "band_gap_with_spin_orbit_eV": 0.0, "states_at_fermi_level_with_spin_orbit_per_eV_per_atom": 0.3, "dimensions_of_bonding": 3, "is_polar": false, "nearest_neighbours_Å": {"Ag–Si": 2.55, "Au–Si": 2.55, "La–Si": 3.29}, "neighbours": {"La": "6 Si (3 at 3.29 and 3 at 3.30 Å), 3 Au at 3.29 Å and 3 Ag at 3.30 Å", "Ag": "3 Si at 2.55 Å and 6 La at 3.30 Å", "Au": "3 Si at 2.55 Å and 6 La at 3.29 Å", "Si1": "3 Au at 2.55 Å and 6 La at 3.29 Å", "Si2": "3 Ag at 2.55 Å and 6 La at 3.30 Å"}, "lowest_mixture_of_other_formulas": [{"formula": "LaAgSi", "space_group": "P6_3/mmc", "share_of_atoms": 0.5, "formation_energy_eV_per_atom": -0.622, "structure_is_by_analogy": true}, {"formula": "LaAuSi", "space_group": "P6_3/mmc", "share_of_atoms": 0.5, "formation_energy_eV_per_atom": -0.94, "structure_is_by_analogy": true}], "energy_above_that_mixture_meV_per_atom": 4}, "structure": {"cell": {"a": 4.417, "c": 8.357}, "sites": [["La", "2g", 0, 0, 0.2508], ["Ag", "1c", "1/3", "2/3", 0], ["Au", "1f", "2/3", "1/3", 0.5], ["Si", "1d", "1/3", "2/3", 0.5], ["Si", "1e", "2/3", "1/3", 0]], "relaxed_in": "r²SCAN", "before_relaxation": {"source": "a calculated one from the Open Quantum Materials Database", "space_group": "P3m1", "cell": {"a": 4.442, "c": 8.237}, "sites": [["La", "1a", 0, 0, 0], ["La", "1a", 0, 0, 0.4983], ["Ag", "1b", "1/3", "2/3", 0.7439], ["Au", "1c", "2/3", "1/3", 0.2438], ["Si", "1b", "1/3", "2/3", 0.2623], ["Si", "1c", "2/3", "1/3", 0.7614]]}}, "notes_on_the_results": {"notes": ["DFT reaches this structure both by itself and after a learned potential has taken the relaxation's first steps. No distortion of lower symmetry was looked for, except any that an order of spins or orbitals brings, so the crystal may be unstable against one.", "The crystal's relaxation began in space group P3m1 with 6 atoms in the primitive cell, and ended within 0.03 Å of the higher symmetry of space group P-6m2.", "No lower state came from starting with parallel spins.", "Its electrons could fill whole bands, but these overlap the next by at least 0.84 eV."]}, "run_times": {"relaxation_and_ground_state": ["The learned potential PET-MAD, first guess at the structure, which DFT may not use (6 atoms): 26 s on 4 vCPUs (AMD EPYC).", "Our DFT code, r²SCAN single point, 5 runs (6 atoms): from 9 s (75 k-points, spin-polarised) to 21 s (288 k-points, spin-polarised, light settings) on 4 vCPUs (AMD EPYC), summing to 72 s.", "Our DFT code, r²SCAN relaxation, 3 runs (6 atoms): from 14 s (144 k-points, 4 steps) to 31 s (375 k-points, 6 steps) on 4 vCPUs (AMD EPYC), summing to 69 s.", "Our DFT code, r²SCAN relaxation (6 atoms, 726 k-points, 5 steps): 15 s on 16 vCPUs (AMD EPYC).", "Our DFT code, r²SCAN single point with band energies (6 atoms, 375 k-points, bands at 208 k-points): 29 s on 4 vCPUs (AMD EPYC).", "Our DFT code, r²SCAN single point with density of states (6 atoms, 196 k-points, 1,568-point k-mesh for the density of states): 24 s on 4 vCPUs (AMD EPYC).", "Our DFT code, r²SCAN+SOC single point with density of states (6 atoms, 196 k-points, 1,568-point k-mesh for the density of states): 27 s on 16 vCPUs (AMD EPYC).", "Together these used 26 vCPU-minutes."]}}